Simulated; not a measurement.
{"formula": "La3Ga4Ge2", "space_group": "C2/m", "property": "relaxed structure and formation energy", "method": {"name": "r²SCAN", "program": "dft", "known_error": "On alloys and other crystals with few anions or none in our tests, it missed measured formation enthalpies by 0.05 eV per atom and volumes by 1.5% on average. Its competing phases and elements may have used any of our builds. Put on one zero, their energies agreed within 0.13 meV per atom in nine of ten, but about one magnetic run in fifty ended in another state."}, "notes": ["A learned potential took the relaxation's first steps, and DFT finished it. No distortion of lower symmetry was looked for, except any that an order of spins or orbitals brings, so the crystal may be unstable against one.", "The hull is built from a list of measured and predicted phases of these elements, in the same method. Most of those were relaxed by a learned potential and then loosely by DFT, which in a few left the potential's cell as it was.", "The states at the Fermi level are averaged over about 0.1 eV.", "A label such as La1 counts that element's sites, in the structure's order.", "The formation energy is relative to double hcp La, α-Ga and diamond Ge.", "Our list of phases has no other structure of this formula, so none was compared."], "structure": {"cell": {"a": 11.658, "b": 4.246, "c": 8.635, "beta": 97.41}, "sites": [["La", "2a", 0, 0, 0], ["La", "4i", 0.3325, 0, 0.3332], ["Ga", "4i", 0.0348, 0, 0.3711], ["Ga", "4i", 0.2884, 0, 0.9583], ["Ge", "4i", 0.3756, 0, 0.7095]], "relaxed_in": "r²SCAN", "before_relaxation": {"source": "a calculated one from the Alexandria database", "space_group": "C2/m", "cell": {"a": 11.633, "b": 4.289, "c": 8.671, "beta": 98.34}, "sites": [["La", "2a", 0, 0, 0], ["La", "4i", 0.3323, 0, 0.3331], ["Ga", "4i", 0.0319, 0, 0.368], ["Ga", "4i", 0.2918, 0, 0.9616], ["Ge", "4i", 0.3731, 0, 0.7067]]}}, "values": {"formation_energy_eV_per_atom": -0.855, "energy_above_hull_meV_per_atom": 0, "cohesive_energy_eV_per_atom": 4.29, "band_gap_eV": 0.0, "states_at_fermi_level_per_eV_per_atom": 0.32, "unenhanced_sommerfeld_coefficient_mJ_per_K2_per_mol_of_atoms": 0.77, "density_g_per_cm3": 6.59, "volume_Å3_per_atom": 23.55, "magnetic_order": "none", "dimensions_of_bonding": 3, "is_polar": false, "nearest_neighbours_Å": {"Ga–Ga": 2.45, "Ga–Ge": 2.49, "La–Ga": 3.16}, "neighbours": {"La1": "8 Ga (2 at 3.18, 4 at 3.24 and 2 at 3.43 Å) and 4 Ge at 3.46 Å", "La2": "8 Ga at 3.16 to 3.53 Å and 4 Ge (2 at 3.21, 1 at 3.22 and 1 at 3.47 Å)", "Ga1": "1 Ga at 2.47 Å, 2 Ge at 2.50 Å and 6 La at 3.16 to 3.53 Å", "Ga2": "2 Ga at 2.45 Å, 1 Ge at 2.49 Å and 6 La at 3.21 to 3.45 Å", "Ge": "3 Ga (1 at 2.49 and 2 at 2.50 Å) and 6 La at 3.21 to 3.47 Å"}, "lowest_mixture_of_other_formulas": [{"formula": "La2Ga3Ge", "space_group": "Pmm2", "share_of_atoms": 0.667, "formation_energy_eV_per_atom": -0.85, "structure_is_from": "Alexandria"}, {"formula": "LaGaGe", "space_group": "P3m1", "share_of_atoms": 0.333, "formation_energy_eV_per_atom": -0.86, "structure_is_from": "Alexandria"}], "energy_above_that_mixture_meV_per_atom": -2}, "notes_on_the_results": {"notes": ["The relaxed crystal is itself among the listed phases, one from Alexandria.", "No lower state came from starting with parallel spins."]}, "run_times": {"relaxation_and_ground_state": ["The learned potential PET-MAD, first guess at the structure, which DFT may not use (9 atoms): 13 s on 4 vCPUs (Intel Xeon).", "r²SCAN single point, 2 runs (9 atoms): 15 s (48 k-points, spin-polarised) and 16 s (162 k-points, light settings) on 4 vCPUs (AMD EPYC).", "r²SCAN single point, 3 runs (9 atoms): from 8 s (162 k-points, spin-polarised, light settings) to 12 s (432 k-points) on 16 vCPUs (AMD EPYC), summing to 29 s.", "r²SCAN relaxation (9 atoms, 200 k-points, 6 steps): 14 s on 16 vCPUs (AMD EPYC).", "r²SCAN single point with band energies (9 atoms, 243 k-points, bands at 282 k-points): 14 s on 16 vCPUs (AMD EPYC).", "Together these used 18 vCPU-minutes."]}}